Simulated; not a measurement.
{"formula": "YMg2Pd5", "space_group": "I4/mmm", "property": "optical response and colour of a metal", "method": {"name": "r²SCAN", "program": "dft", "known_error": "In our tests on 21 metals, its reflectance near 633 nm missed the measured one by 4 percentage points in the median, but by 19 to 28 in copper, TiN and AuAl₂, and in an earlier test by 38 in VN."}, "notes": ["The spectrum is that of independent particles, without local fields or spin–orbit coupling. The free electrons' damping isn't calculated, but taken as 0.1 eV. The transitions between bands are smeared by 0.1 eV, and their lifetimes, which would smooth peaks and dips, are left out.", "A reflectance is a flat surface's at normal incidence, and the colour is that of its mirror reflection in daylight. They and ε are means over polarisations. The film is free-standing and has that mean ε, and the sunlight is AM1.5G. The sphere is far smaller than the wavelength, and a value for a range is a mean over photon energy. The dip is the lowest clear local minimum from 390 to 750 nm, and its place is only rough.", "The lowest plasmon is taken as the first energy at which ε₁ rises through zero with an ε₂ under 2, or under 5 if that zero is sharp."], "structure": {"cell": {"a": 4.199, "c": 14.925}, "sites": [["Y", "2a", 0, 0, 0], ["Mg", "4e", 0, 0, 0.2519], ["Pd", "2b", 0, 0, 0.5], ["Pd", "8g", 0, 0.5, 0.1358]], "relaxed_in": "r²SCAN", "starting_structure": "a calculated one from the Alexandria database"}, "values": {"unscreened_plasma_energy_of_free_electrons_eV": 4.46, "least_unscreened_plasma_energy_over_polarisations_eV": 4.24, "polarisation_of_plasmon_and_onset": "along c", "lowest_plasmon_eV": null, "interband_onset_eV": null, "reflectance_percent": {"450 nm": 54, "550 nm": 49, "633 nm": 50, "650 nm": 50}, "permittivity_at_633_nm": {"ε1": 0.52, "ε2": 17}, "dip_in_reflectance": {"wavelength_nm": 580, "reflectance_percent": 48}, "interband_ε2": {"0.5 eV": 74, "0.75 eV": 47, "1 eV": 21, "1.25 eV": 17, "1.5 eV": 17, "2 eV": 16, "3 eV": 13, "5 eV": 6.0}, "colour_CIELAB": {"L*": 76, "a*": 2, "b*": -4, "C*": 5}, "sunlight_absorbed_by_an_opaque_piece_percent": 42, "daylight_through_a_10_nm_film_percent": 27, "width_of_hyperbolic_range_eV": 0.0, "absorption_of_a_small_sphere_in_water_um2_per_um3": {"400 to 700 nm": 16, "700 to 1350 nm": 7.2}, "mean_interband_ε2_from_800_to_2500_nm": 32}, "ground_state": {"method": "r²SCAN", "program": "dft", "energy_above_hull_meV_per_atom": 24, "magnetic_order": "none"}, "notes_on_the_results": {"notes": ["The free electrons' plasma energy is 4.46 eV (4.2 across c and 4.9 along c). The plasmon is given for light polarised along c, where the crystal conducts best. That polarisation's ε₁ first rises through zero at 1.57 eV, but with an ε₂ of 12 that is too damped to count as a plasmon. That polarisation has no plasmon up to 24 eV.", "Up to 8 eV, the mean ε₂ of the transitions between bands has a local peak of 75 at 0.5 eV. For light polarised along c, the ε₂ of the transitions between bands is already over 1 at 0.3 eV, the lowest energy that is looked at, so no onset is given.", "At 633 nm, by axis, ε is −0.48 + 18i across c and 2.5 + 14i along c. Depending on the polarisation, it reflects 52% across c and 45% along c, a contrast of 7 points.", "The absorption of a small sphere of it in water has no strong, clear peak between 0.5 and 5 eV, but rises to 88 μm² per μm³ by 5 eV. The sphere's plasmon needs ε₁ near −3.5 and a small ε₂.", "From 1.63 eV to 2.10 eV, ε₁ is negative for one polarisation and positive for another, and that is the widest of several such stretches. But to count as hyperbolic it has to be larger in size than ε₂ in both, and no such range is 0.05 eV wide. Within that stretch it comes nearest at 1.92 eV, where ε is −0.50 + 18i across c and 2.3 + 14i along c."]}, "run_times": {"this_property": ["r²SCAN single point with independent-particle optics (8 atoms, 512 k-points, 132 bands, k·p interpolation between the k-points): 86 s on 4 vCPUs (AMD EPYC)."]}}